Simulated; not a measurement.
{"formula": "TaVO5", "space_group": "Pnma", "property": "surface energy and band edges", "of": {"face": "(1 0 0)", "termination": "O, with V at 1.68 Å beneath it as cut"}, "method": {"name": "r²SCAN on a slab, with HSE06 for the band edges that are marked so", "program": "dft", "known_error": "In our tests on ten faces, ionisation energies were on average 0.4 eV off in HSE06 and 0.8 in r²SCAN, and up to 1.1 and 1.7 too low (MgO), and seven faces' affinities 0.3 and 0.4 eV off on average, and up to 0.9 and 1.2; the surface energy is untested."}, "notes": ["The band edges are the crystal's own, and leave out the face's states in the gap.", "The cut isn't flat, but goes round some atoms.", "The cut breaks 5.2 Ta–O (1.96 Å) bonds per nm², for the two new faces together.", "The slab is bare and stoichiometric. A learned potential (PET-OMat) chose its cut and starting positions, from which r²SCAN relaxed it, with its middle held. A reconstruction may have been missed.", "The values leave out spin–orbit coupling.", "The remaining notes are on the crystal's structure and ground state.", "In our tests on thirteen oxides of pentavalent V, the gap in r²SCAN was from 13% narrower than the measured one to 30% wider, and more often wider."], "caution": "Some of these results are doubtful; see the notes after them.", "structure": {"cell": {"a": 11.896, "b": 5.549, "c": 6.975}, "sites": [["Ta", "4c", 0.0586, 0.25, 0.1573], ["V", "4c", 0.3456, 0.25, 0.9701], ["O", "4a", 0, 0, 0], ["O", "4c", 0.2046, 0.25, 0.0276], ["O", "4c", 0.4233, 0.25, 0.1767], ["O", "8d", 0.1238, -0.0006, 0.3417]], "relaxed_in": "r²SCAN", "starting_structure": "a measured one from the Crystallography Open Database", "slab": {"atoms": 56, "thickness_A": 23.8, "surface_cell": {"a": 5.55, "b": 6.98, "gamma": 90.0}}}, "values": {"surface_energy_J_per_m2": 0.61, "ionisation_energy_eV": 8.75, "electron_affinity_eV": 6.19, "ionisation_energy_hse06_eV": 9.48, "electron_affinity_hse06_eV": 5.93, "gap_at_face_eV": 2.33, "filled_surface_states_above_valence_top_eV": 0.24, "tensile_surface_stress_averaged_over_directions_N_per_m": -0.1, "outer_atoms_move_out_from_slab_middle_A": {"O": -0.16}}, "ground_state": {"method": "r²SCAN", "program": "dft", "energy_above_hull_meV_per_atom": 0, "magnetic_order": "none"}, "notes_on_the_results": {"notes": ["The surface energy isn't converged with thickness: a thinner slab gives 0.54 J/m².", "The surface stress isn't converged with thickness: a thinner slab gives 0.5 N/m."]}, "run_times": {"this_property": ["The learned potential PET-OMat, first guess at the structure, which DFT may not use (28 atoms): 8 s on 4 vCPUs (AMD EPYC).", "The learned potential PET-OMat, screening and relaxations of candidate slabs, 3 runs (at most 128 atoms): from 3.9 min (1 face) to 18 min (13 faces) on 16 vCPUs, summing to 29 min.", "r²SCAN relaxation in a fixed cell, 8 runs (cell with vacuum): from 2.4 min (28 atoms, 9 k-points, 6 steps) to 33 min (140 atoms, 4 k-points, 10 steps) on 16 vCPUs (AMD EPYC), summing to 92 min.", "r²SCAN single point, 6 runs: from 21 s (28 atoms, 36 k-points) to 3.4 min (56 atoms, 3 k-points, cell with vacuum) on 4 vCPUs, summing to 6.4 min.", "r²SCAN single point, 10 runs: from 9 s (28 atoms, 108 k-points) to 5.0 min (140 atoms, 6 k-points, cell with vacuum) on 16 vCPUs (AMD EPYC), summing to 15 min.", "r²SCAN single point with band energies, 4 runs (cell with vacuum): from 2.1 min (56 atoms, 12 k-points, bands at 22 k-points) to 18 min (140 atoms, 6 k-points, bands at 14 k-points) on 16 vCPUs (AMD EPYC), summing to 30 min.", "r²SCAN single point with band energies, 2 runs (28 atoms, bands at 1 k-point): 31 s (18 k-points) and 35 s (24 k-points) on 4 vCPUs (Intel Xeon).", "HSE06 single point with band energies (28 atoms, 24 k-points, bands at 1 k-point): 83 s on 16 vCPUs (AMD EPYC).", "HSE06 single point, 3 runs (cell with vacuum): from 3.1 min (28 atoms, 6 k-points) to 88 min (56 atoms, 6 k-points) on 16 vCPUs (AMD EPYC), summing to 1.8 h.", "HSE06 single point (84 atoms, 4 k-points, cell with vacuum): 2.3 h on 32 vCPUs (AMD EPYC).", "Together these used 147 vCPU-hours.", "These runs were for 4 cuts of its faces together."]}}